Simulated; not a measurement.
{"formula": "La2Ti2O7", "space_group": "P2_1", "property": "relaxed structure and ground state", "method": {"name": "PBE", "program": "dft", "in_general": "The crystal is relaxed with density functional theory in a plane-wave PAW code, using PBE, a GGA functional, with spin. DFT starts from a learned potential's guess (PET-MAD or PET-OMat) where that lies near the starting structure, and from the starting structure too where the guess goes far. A few collinear magnetic orders are tried wherever a moment survives, and the relaxation keeps the starting symmetry unless such an order lowers it. All this is at 0 K, for perfectly ordered crystals, without zero-point energy, spin–orbit coupling, a Hubbard U or long-range dispersion forces."}, "values": {"volume_Å3_per_atom": 13.03, "density_g_per_cm3": 5.63, "formation_energy_eV_per_atom": -3.332, "band_gap_eV": 2.95, "least_direct_gap_eV": 2.97, "magnetic_order": "none"}, "structure": {"cell": {"a": 7.786, "b": 5.612, "c": 13.262, "beta": 98.49}, "sites": [["La", "2a", 0.1474, 0, 0.0776], ["La", "2a", 0.2279, 0.6032, 0.4063], ["La", "2a", 0.2799, 0.11, 0.6167], ["La", "2a", 0.3501, 0.5495, 0.8856], ["Ti", "2a", 0.0324, 0.5957, 0.6205], ["Ti", "2a", 0.0736, 0.0594, 0.8216], ["Ti", "2a", 0.4174, 0.553, 0.1744], ["Ti", "2a", 0.4726, 0.0975, 0.3777], ["O", "2a", 0.0385, 0.3472, 0.5199], ["O", "2a", 0.0272, 0.9124, 0.6845], ["O", "2a", 0.083, 0.7986, 0.9054], ["O", "2a", 0.1091, 0.4037, 0.727], ["O", "2a", 0.124, 0.2787, 0.9292], ["O", "2a", 0.1734, 0.6467, 0.1943], ["O", "2a", 0.2228, 0.0586, 0.391], ["O", "2a", 0.2731, 0.6834, 0.5923], ["O", "2a", 0.3279, 0.0262, 0.8073], ["O", "2a", 0.3815, 0.2787, 0.1077], ["O", "2a", 0.4052, 0.7662, 0.0613], ["O", "2a", 0.4358, 0.4161, 0.317], ["O", "2a", 0.4722, 0.3468, 0.5218], ["O", "2a", 0.4956, 0.9084, 0.2704]], "relaxed_in": "PBE", "starting_structure": "a measured one from the Crystallography Open Database", "before_relaxation": {"space_group": "P2_1", "cell": {"a": 7.8, "b": 5.546, "c": 13.011, "beta": 98.6}, "sites": [["La", "2a", 0.1475, 0, 0.0836], ["La", "2a", 0.2259, 0.587, 0.4007], ["La", "2a", 0.2789, 0.0913, 0.6138], ["La", "2a", 0.3502, 0.5387, 0.8909], ["Ti", "2a", 0.032, 0.5783, 0.6191], ["Ti", "2a", 0.078, 0.0467, 0.8228], ["Ti", "2a", 0.4167, 0.5438, 0.1737], ["Ti", "2a", 0.4729, 0.0815, 0.38], ["O", "2a", 0.03, 0.3173, 0.516], ["O", "2a", 0.033, 0.8813, 0.687], ["O", "2a", 0.089, 0.7873, 0.909], ["O", "2a", 0.098, 0.3723, 0.726], ["O", "2a", 0.121, 0.2633, 0.932], ["O", "2a", 0.175, 0.6203, 0.2], ["O", "2a", 0.224, 0.0423, 0.391], ["O", "2a", 0.275, 0.6433, 0.59], ["O", "2a", 0.327, 0.0183, 0.812], ["O", "2a", 0.387, 0.2723, 0.102], ["O", "2a", 0.401, 0.7523, 0.06], ["O", "2a", 0.441, 0.3863, 0.311], ["O", "2a", 0.479, 0.3153, 0.52], ["O", "2a", 0.483, 0.8783, 0.271]]}}, "measured": ["Measured at an unlisted temperature: a = 7.800 Å, b = 5.546 Å, c = 13.011 Å and β = 98.60° (Gasperin, Acta Crystallographica B, 1975; COD 1001022). The relaxed volume is 3.0% larger. In the measured cell, the relaxed fractional coordinates put every atom within 0.14 Å of its measured place."], "notes_on_the_results": {"notes": ["Relaxed La₂Ti₂O₇: space group P2_1, 44 atoms in the primitive cell, 13.03 Å³ per atom, 5.63 g/cm³", "Neighbours: La1 has 7 O at 2.39 to 2.53 Å. La2 has 10 O at 2.39 to 3.06 Å [2 more O at 3.39 to 3.41 Å]. La3 has 9 O at 2.42 to 2.97 Å [3 more O at 3.21 to 3.23 Å]. La4 has 8 O at 2.44 to 2.87 Å [1 more O at 3.11 Å]. Ti1, Ti2, Ti3 and Ti4 have 6 O (5 at 1.78 to 2.03 and 1 at 2.34 to 2.40 Å) [TiO₆ octahedron, uneven bonds, angles 77 to 104°]. O1 and O13 have 2 Ti (1 at 1.94 and 1 at 2.34 to 2.37 Å) and 3 La at 2.48 to 2.78 Å. O2, O6 and O12 have 2 Ti at 1.96 to 2.03 Å (136 to 147° apart) and 2 La at 2.39 to 2.79 Å. O3, O5 and O11 have 1 Ti at 1.83 to 1.91 Å and 3 La at 2.43 to 2.61 Å. O4 and O14 have 2 Ti (1 at 1.80 to 1.81 and 1 at 2.34 to 2.40 Å) (149° apart) and 2 La at 2.66 to 2.73 Å. O7 has 2 Ti at 1.98 and 1.99 Å (164° apart) and 3 La (1 at 2.56, 1 at 2.97 and 1 at 3.06 Å). O8 has 2 Ti at 2.02 and 2.03 Å (144° apart) and 2 La at 2.42 and 2.48 Å. O9 has 2 Ti at 1.97 and 2.03 Å (164° apart) and 2 La at 2.54 and 2.87 Å. O10 has 1 Ti at 1.78 Å and 2 La at 2.39 and 2.44 Å. The shortest La–Ti distance is 3.34 Å, Ti–Ti 3.69 Å and La–La 3.88 Å.", "Formation energy: −3.332 eV per atom, from double hcp La (space group P6_3/mmc), hcp Ti (space group P6_3/mmc) and O₂ molecules.", "Magnetism: no moments survive from a start with parallel spins.", "Band gap (PBE): 2.95 eV, indirect, from a point near k = (0, 0.17, 0) to Γ. At their nearest, the two edges' k-points lie 0.19 Å⁻¹ apart. The least direct gap is 2.97 eV, at Γ. Here k is in the reciprocal axes of the conventional cell."]}, "run_times": {"this_calculation": ["The learned potential PET-MAD, first guess at the structure, which DFT may not use (44 atoms): 22 s on 4 vCPUs (AMD EPYC).", "PBE single point, 2 runs (44 atoms): 28 s (80 k-points) and 38 s (18 k-points, spin-polarised) on 16 vCPUs (AMD EPYC).", "PBE relaxation (44 atoms, 18 k-points, 8 steps): 20 s on 16 vCPUs (AMD EPYC).", "PBE single point with band energies, 2 runs (44 atoms, 18 k-points): 23 s (bands at 15 k-points) and 59 s (bands at 72 k-points) on 16 vCPUs.", "Together these used 46 vCPU-minutes."]}}